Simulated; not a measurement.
{"formula": "C12H8N6O2S", "space_group": "C2/c", "property": "electric field gradients and quadrupole couplings", "method": {"name": "r²SCAN+rVV10", "program": "dft", "known_error": "In our tests on 74 crystals, 83 quadrupole couplings of various elements lay typically 10% from the measured ones, and within 25% four times in five, though small ones can be far off."}, "notes": ["The gradients are for atoms at rest. Vzz is the tensor's principal value of largest size. A coupling is the size of eQVzz/h, for the isotope's tabulated quadrupole moment Q (Stone, IAEA, INDC(NDS)-0833, 2021). A site's number counts its element's sites in the structure's order.", "Our tests had no ²H, and no ¹⁴N in a molecule. Where water or a CH₃, NH₃ or NH₄ group turns, a measured coupling is an average, and can be far smaller.", "The remaining notes are on the crystal's structure and ground state.", "In a crystal of molecules, the gap in r²SCAN+rVV10 was typically 35 to 45% narrower than by G₀W₀ in our tests."], "values": {"sites": {"C1": {"Vzz_1e21_V_per_m2": 2.27, "asymmetry": 0.58}, "C2": {"Vzz_1e21_V_per_m2": -3.08, "asymmetry": 0.21}, "C3": {"Vzz_1e21_V_per_m2": 3.53, "asymmetry": 0.15}, "C4": {"Vzz_1e21_V_per_m2": -2.18, "asymmetry": 0.16}, "C5": {"Vzz_1e21_V_per_m2": 3.01, "asymmetry": 0.09}, "C6": {"Vzz_1e21_V_per_m2": 3.08, "asymmetry": 0.31}, "H1": {"Vzz_1e21_V_per_m2": 2.97, "asymmetry": 0.06, "isotope": "2H", "quadrupole_coupling_size_MHz": 0.205, "highest_NQR_line_MHz": 0.157}, "H2": {"Vzz_1e21_V_per_m2": 2.85, "asymmetry": 0.05, "isotope": "2H", "quadrupole_coupling_size_MHz": 0.197, "highest_NQR_line_MHz": 0.15}, "H3": {"Vzz_1e21_V_per_m2": 2.85, "asymmetry": 0.06, "isotope": "2H", "quadrupole_coupling_size_MHz": 0.197, "highest_NQR_line_MHz": 0.15}, "H4": {"Vzz_1e21_V_per_m2": 2.74, "asymmetry": 0.05, "isotope": "2H", "quadrupole_coupling_size_MHz": 0.19, "highest_NQR_line_MHz": 0.145}, "O": {"Vzz_1e21_V_per_m2": 11.2, "asymmetry": 0.14, "isotope": "17O", "quadrupole_coupling_size_MHz": 6.92, "highest_NQR_line_MHz": 2.07}, "N1": {"Vzz_1e21_V_per_m2": -8.45, "asymmetry": 0.21, "Vzz_axis": "at 80° to its shortest bond (to C)", "isotope": "14N", "quadrupole_coupling_size_MHz": 4.17, "highest_NQR_line_MHz": 3.35}, "N2": {"Vzz_1e21_V_per_m2": -9.68, "asymmetry": 0.77, "Vzz_axis": "at 41° to its shortest bond (to N)", "isotope": "14N", "quadrupole_coupling_size_MHz": 4.78, "highest_NQR_line_MHz": 4.51}, "N3": {"Vzz_1e21_V_per_m2": -9.72, "asymmetry": 0.05, "Vzz_axis": "at 65° to its shortest bond (to N)", "isotope": "14N", "quadrupole_coupling_size_MHz": 4.8, "highest_NQR_line_MHz": 3.67}, "S": {"Vzz_1e21_V_per_m2": -7.73, "asymmetry": 0.57, "isotope": "33S", "quadrupole_coupling_size_MHz": 13.0, "highest_NQR_line_MHz": 6.82}}}, "structure": {"cell": {"a": 20.308, "b": 5.214, "c": 14.639, "beta": 130.6}, "sites": [["C", "8f", 0.0792, 0.2349, 0.1405], ["C", "8f", 0.1041, 0.2266, 0.2541], ["C", "8f", 0.1149, 0.0484, 0.1168], ["C", "8f", 0.1623, 0.0429, 0.3404], ["C", "8f", 0.1734, 0.1364, 0.7026], ["C", "8f", 0.1988, 0.1423, 0.8162], ["H", "8f", 0.034, 0.3759, 0.0742], ["H", "8f", 0.0971, 0.0456, 0.0294], ["H", "8f", 0.199, 0.2768, 0.6782], ["H", "8f", 0.2442, 0.2829, 0.8836], ["O", "8f", 0.0125, 0.3039, 0.8459], ["N", "8f", 0.0837, 0.3705, 0.3118], ["N", "8f", 0.1254, 0.2678, 0.4264], ["N", "8f", 0.1719, 0.0807, 0.4419], ["S", "4e", 0, 0.5695, 0.25]], "relaxed_in": "r²SCAN+rVV10", "starting_structure": "a measured one from the Crystallography Open Database"}, "ground_state": {"method": "r²SCAN+rVV10", "program": "dft", "energy_above_hull_meV_per_atom": 352, "magnetic_order": "none"}, "notes_on_the_results": {"notes": ["By Löwdin's projections, N1's p orbital along the axis of Vzz holds 1.57 electrons, and the two across it 1.17 each on average; N2's p orbital along the axis of Vzz holds 1.45 electrons, and the two across it 1.04 each on average; N3's p orbital along the axis of Vzz holds 1.54 electrons, and the two across it 1.07 each on average. These counts move charge from anions to cations, so they compare only between sites with like neighbours, and to about 0.03 electron. In our tests such counts followed large changes of a gradient, but not always those of about 10%."]}, "run_times": {"this_property": ["r²SCAN+rVV10 single point with electric field gradients (58 atoms, 81 k-points): 18 s on 16 vCPUs (AMD EPYC).", "r²SCAN+rVV10 single point (58 atoms, 81 k-points): 32 s on 16 vCPUs (AMD EPYC).", "Together these used 13 vCPU-minutes."]}}